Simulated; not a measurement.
{"formula": "MgVO3", "space_group": "Pnma", "property": "infrared spectrum", "method": {"name": "r²SCAN+U (U = 1 eV on V), from the harmonic vibrations at Γ and the Born charges, with those charges from Berry phases, and with the electronic permittivity in HSE06", "program": "dft", "known_error": "In our tests of r²SCAN on 200 measured infrared and Raman lines of 41 crystals, half of the frequencies were within 1.6% and nine in ten within 7%, soft ones worst, but no intensity was compared with a measurement; none of those tests was on a magnet."}, "notes": ["In our tests HSE06's electronic permittivity was 5% below the measured one in MnO, and 7 to 25% below PBEsol+U's in four oxides.", "By symmetry, the optical modes are 7Ag + 5B1g + 7B2g + 5B3g, seen in Raman spectra alone; 9B1u + 7B2u + 9B3u, seen in infrared spectra alone; and 8Au, seen in neither.", "Only a few kinds of bond are examined in naming a mode's motion, so it may also stretch others.", "The lines are at their harmonic, transverse frequencies. Stability away from Γ wasn't calculated. Intensities are areas, averaged over directions and for a mole of the formula as it's written. A relative one has the largest as 100, and is null where symmetry forbids the line. Brackets give the direction of the field that is absorbed. Only the main shares of the kinetic energy are given.", "The remaining notes are on the crystal's structure and ground state.", "r²SCAN+U can choose the wrong magnetic order, or give one to a crystal that really has none.", "A U can give moments to a compound with one d electron that really has none, as it does the metal SrVO₃, and VO₂, whose ions really pair."], "caution": "Some of these results are doubtful; see the notes after them.", "structure": {"cell": {"a": 5.155, "b": 7.388, "c": 5.002}, "sites": [["Mg", "4c", 0.0567, 0.25, 0.4918], ["V", "4a", 0, 0, 0], ["O", "4c", 0.4417, 0.25, 0.6224], ["O", "8d", 0.1979, 0.5642, 0.6754]], "relaxed_in": "r²SCAN+U (U = 1 eV on V)", "starting_structure": "a calculated one from the Alexandria database"}, "values": {"infrared_active_lines": 25, "strongest_line_cm-1": 237, "its_intensity_km_per_mol": 1477, "total_intensity_km_per_mol": 8380, "highest_polar_longitudinal_frequency_cm-1": 867, "lines": [{"frequency_cm-1": 21, "symmetry": "B2u (∥ b)", "relative_intensity": 19, "raman_active": false, "kinetic_energy": "O 68%, Mg 28%"}, {"frequency_cm-1": 97, "symmetry": "B3u (∥ a)", "relative_intensity": 26, "raman_active": false, "kinetic_energy": "O 40%, V 34%, Mg 26%"}, {"frequency_cm-1": 115, "symmetry": "Au", "relative_intensity": null, "raman_active": false, "kinetic_energy": "V 50%, O 49%"}, {"frequency_cm-1": 160, "symmetry": "B3g", "relative_intensity": null, "raman_active": true, "kinetic_energy": "Mg 63%, O 37%"}, {"frequency_cm-1": 164, "symmetry": "B2u (∥ b)", "relative_intensity": 9, "raman_active": false, "kinetic_energy": "V 92%"}, {"frequency_cm-1": 171, "symmetry": "Ag", "relative_intensity": null, "raman_active": true, "kinetic_energy": "O 58%, Mg 42%"}, {"frequency_cm-1": 182, "symmetry": "Au", "relative_intensity": null, "raman_active": false, "kinetic_energy": "V 62%, Mg 29%"}, {"frequency_cm-1": 182, "symmetry": "B1u (∥ c)", "relative_intensity": 46, "raman_active": false, "kinetic_energy": "Mg 46%, O 28%, V 27%"}, {"frequency_cm-1": 205, "symmetry": "Au", "relative_intensity": null, "raman_active": false, "kinetic_energy": "Mg 54%, V 41%"}, {"frequency_cm-1": 224, "symmetry": "B1g", "relative_intensity": null, "raman_active": true, "kinetic_energy": "O 90%"}, {"frequency_cm-1": 234, "symmetry": "B2g", "relative_intensity": null, "raman_active": true, "kinetic_energy": "Mg 83%, O 17%"}, {"frequency_cm-1": 235, "symmetry": "Au", "relative_intensity": null, "raman_active": false, "kinetic_energy": "O 49%, V 46%"}, {"frequency_cm-1": 237, "symmetry": "B2u (∥ b)", "relative_intensity": 100, "raman_active": false, "kinetic_energy": "V 57%, O 42%", "motion": "stretches V–O"}, {"frequency_cm-1": 240, "symmetry": "B3u (∥ a)", "relative_intensity": 79, "raman_active": false, "kinetic_energy": "V 39%, Mg 36%, O 25%", "motion": "stretches V–O"}, {"frequency_cm-1": 249, "symmetry": "Ag", "relative_intensity": null, "raman_active": true, "kinetic_energy": "Mg 57%, O 43%"}, {"frequency_cm-1": 252, "symmetry": "B1u (∥ c)", "relative_intensity": 6, "raman_active": false, "kinetic_energy": "Mg 48%, O 36%, V 15%"}, {"frequency_cm-1": 257, "symmetry": "B1u (∥ c)", "relative_intensity": 54, "raman_active": false, "kinetic_energy": "V 60%, O 24%, Mg 16%", "motion": "stretches V–O"}, {"frequency_cm-1": 265, "symmetry": "B3u (∥ a)", "relative_intensity": 2, "raman_active": false, "kinetic_energy": "O 38%, V 35%, Mg 27%"}, {"frequency_cm-1": 281, "symmetry": "B1g", "relative_intensity": null, "raman_active": true, "kinetic_energy": "Mg 70%, O 30%"}, {"frequency_cm-1": 291, "symmetry": "B2g", "relative_intensity": null, "raman_active": true, "kinetic_energy": "O 54%, Mg 46%"}, {"frequency_cm-1": 291, "symmetry": "Au", "relative_intensity": null, "raman_active": false, "kinetic_energy": "O 85%"}, {"frequency_cm-1": 312, "symmetry": "B2u (∥ b)", "relative_intensity": 1, "raman_active": false, "kinetic_energy": "Mg 45%, O 32%, V 23%"}, {"frequency_cm-1": 339, "symmetry": "B3u (∥ a)", "relative_intensity": 22, "raman_active": false, "kinetic_energy": "O 49%, V 46%"}, {"frequency_cm-1": 346, "symmetry": "B3g", "relative_intensity": null, "raman_active": true, "kinetic_energy": "O 63%, Mg 37%"}, {"frequency_cm-1": 346, "symmetry": "B2g", "relative_intensity": null, "raman_active": true, "kinetic_energy": "O 52%, Mg 48%"}, {"frequency_cm-1": 347, "symmetry": "Ag", "relative_intensity": null, "raman_active": true, "kinetic_energy": "O 68%, Mg 32%"}, {"frequency_cm-1": 354, "symmetry": "B3u (∥ a)", "relative_intensity": 30, "raman_active": false, "kinetic_energy": "O 51%, Mg 44%"}, {"frequency_cm-1": 359, "symmetry": "Ag", "relative_intensity": null, "raman_active": true, "kinetic_energy": "Mg 57%, O 43%"}, {"frequency_cm-1": 373, "symmetry": "B1u (∥ c)", "relative_intensity": 3, "raman_active": false, "kinetic_energy": "V 83%"}, {"frequency_cm-1": 395, "symmetry": "B1u (∥ c)", "relative_intensity": 11, "raman_active": false, "kinetic_energy": "O 79%, Mg 15%"}, {"frequency_cm-1": 397, "symmetry": "B1g", "relative_intensity": null, "raman_active": true, "kinetic_energy": "O 87%"}, {"frequency_cm-1": 418, "symmetry": "Au", "relative_intensity": null, "raman_active": false, "kinetic_energy": "V 83%", "motion": "stretches V–O"}, {"frequency_cm-1": 426, "symmetry": "B2g", "relative_intensity": null, "raman_active": true, "kinetic_energy": "O 87%"}, {"frequency_cm-1": 429, "symmetry": "B2u (∥ b)", "relative_intensity": 19, "raman_active": false, "kinetic_energy": "V 69%, O 30%", "motion": "stretches V–O"}, {"frequency_cm-1": 435, "symmetry": "B1u (∥ c)", "relative_intensity": 12, "raman_active": false, "kinetic_energy": "O 72%, Mg 22%"}, {"frequency_cm-1": 457, "symmetry": "B3u (∥ a)", "relative_intensity": 16, "raman_active": false, "kinetic_energy": "O 45%, Mg 35%, V 20%"}, {"frequency_cm-1": 466, "symmetry": "Ag", "relative_intensity": null, "raman_active": true, "kinetic_energy": "O 92%"}, {"frequency_cm-1": 472, "symmetry": "Au", "relative_intensity": null, "raman_active": false, "kinetic_energy": "O 94%", "motion": "stretches V–O"}, {"frequency_cm-1": 478, "symmetry": "B3u (∥ a)", "relative_intensity": 5, "raman_active": false, "kinetic_energy": "O 74%, V 25%", "motion": "stretches V–O"}, {"frequency_cm-1": 484, "symmetry": "B3g", "relative_intensity": null, "raman_active": true, "kinetic_energy": "O 100%"}, {"frequency_cm-1": 496, "symmetry": "B1u (∥ c)", "relative_intensity": 9, "raman_active": false, "kinetic_energy": "O 57%, V 28%, Mg 16%"}, {"frequency_cm-1": 498, "symmetry": "Ag", "relative_intensity": null, "raman_active": true, "kinetic_energy": "O 95%"}, {"frequency_cm-1": 502, "symmetry": "B2u (∥ b)", "relative_intensity": 3, "raman_active": false, "kinetic_energy": "O 88%", "motion": "stretches V–O"}, {"frequency_cm-1": 519, "symmetry": "B2g", "relative_intensity": null, "raman_active": true, "kinetic_energy": "O 94%"}, {"frequency_cm-1": 531, "symmetry": "B2g", "relative_intensity": null, "raman_active": true, "kinetic_energy": "O 97%"}, {"frequency_cm-1": 533, "symmetry": "B1u (∥ c)", "relative_intensity": 7, "raman_active": false, "kinetic_energy": "O 69%, V 23%"}, {"frequency_cm-1": 535, "symmetry": "B2u (∥ b)", "relative_intensity": 17, "raman_active": false, "kinetic_energy": "O 98%", "motion": "stretches V–O"}, {"frequency_cm-1": 549, "symmetry": "B3g", "relative_intensity": null, "raman_active": true, "kinetic_energy": "O 100%", "motion": "stretches V–O"}, {"frequency_cm-1": 554, "symmetry": "B1g", "relative_intensity": null, "raman_active": true, "kinetic_energy": "O 98%", "motion": "stretches V–O"}, {"frequency_cm-1": 561, "symmetry": "Au", "relative_intensity": null, "raman_active": false, "kinetic_energy": "O 95%", "motion": "stretches V–O"}, {"frequency_cm-1": 562, "symmetry": "B3u (∥ a)", "relative_intensity": 1, "raman_active": false, "kinetic_energy": "O 72%, V 23%"}, {"frequency_cm-1": 597, "symmetry": "Ag", "relative_intensity": null, "raman_active": true, "kinetic_energy": "O 100%", "motion": "stretches V–O"}, {"frequency_cm-1": 600, "symmetry": "B1u (∥ c)", "relative_intensity": 25, "raman_active": false, "kinetic_energy": "O 86%", "motion": "stretches V–O"}, {"frequency_cm-1": 610, "symmetry": "B3u (∥ a)", "relative_intensity": 44, "raman_active": false, "kinetic_energy": "O 67%, V 32%", "motion": "stretches V–O"}, {"frequency_cm-1": 708, "symmetry": "B1g", "relative_intensity": null, "raman_active": true, "kinetic_energy": "O 95%", "motion": "stretches V–O"}, {"frequency_cm-1": 749, "symmetry": "B2g", "relative_intensity": null, "raman_active": true, "kinetic_energy": "O 100%", "motion": "stretches V–O"}, {"frequency_cm-1": 759, "symmetry": "B3g", "relative_intensity": null, "raman_active": true, "kinetic_energy": "O 100%", "motion": "stretches V–O"}]}, "ground_state": {"method": "r²SCAN+U", "program": "dft", "energy_above_hull_meV_per_atom": 79, "magnetic_order": "antiferromagnetic"}, "notes_on_the_results": {"notes": ["Those differ slightly, which adds to the error of any difference between the runs, and can by itself fail a check.", "The Born charges, as means over directions and each element's atoms, are 2.24 for Mg, 6.06 for V and −2.77 for O. A line's dipole needn't follow from the mean Born charges, since their principal values run from 4.98 to 7.54 for V and from −5.12 to −1.44 for O.", "The polar mode at 21 cm⁻¹ is so soft that a small error in the forces would move it far.", "The lowest vibration at Γ, at 21 cm⁻¹, is too near zero to tell whether the crystal would distort.", "The remaining notes are on the crystal's structure and ground state.", "The crystal lies 79 meV per atom above another structure of this formula, one from the Materials Project in space group Cmcm."]}, "run_times": {"this_property": ["r²SCAN+U finite-difference Γ-point phonons with their ground state (20 atoms, 192 k-points, spin-polarised): 28 min on 16 vCPUs (Intel Xeon).", "r²SCAN+U single point with Berry-phase polarisation, 18 runs (20 atoms, 280 k-points, spin-polarised): 34 s to 3.6 min each on 16 vCPUs (Intel Xeon), summing to 26 min.", "HSE06 single point (20 atoms, 36 k-points, spin-polarised): 3.7 min on 16 vCPUs (Intel Xeon).", "HSE06 DFPT permittivity and Born charges with their ground state (20 atoms, 36 k-points, further k-points of its own for the field's response, spin-polarised): 5.9 min on 32 vCPUs (AMD EPYC).", "r²SCAN+U finite-difference Γ-point phonons with their ground state (20 atoms, 810 k-points, spin-polarised): 3.0 h on 16 vCPUs (Intel Xeon).", "Together these used 67 vCPU-hours."]}}